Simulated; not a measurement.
{"formula": "Ca5Si3", "space_group": "I4/mcm", "property": "optical response and colour of a metal", "method": {"name": "r²SCAN", "program": "dft", "known_error": "In our tests on 21 metals, its reflectance near 633 nm missed the measured one by 4 percentage points in the median, but by 19 to 28 in copper, TiN and AuAl₂, and in an earlier test by 38 in VN."}, "notes": ["The spectrum is that of independent particles, without local fields or spin–orbit coupling. The free electrons' damping isn't calculated, but taken as 0.1 eV. The transitions between bands are smeared by 0.1 eV, and their lifetimes, which would smooth peaks and dips, are left out.", "A reflectance is a flat surface's at normal incidence, and the colour is that of its mirror reflection in daylight. They and ε are means over polarisations. The film is free-standing and has that mean ε, and the sunlight is AM1.5G. The sphere is far smaller than the wavelength, and a value for a range is a mean over photon energy."], "caution": "Some of these results are doubtful; see the notes after them.", "structure": {"cell": {"a": 7.645, "c": 14.754}, "sites": [["Ca", "4c", 0, 0, 0], ["Ca", "16l", 0.181, 0.681, 0.1391], ["Si", "4a", 0, 0, 0.25], ["Si", "8h", 0.3879, 0.8879, 0]], "relaxed_in": "r²SCAN", "starting_structure": "a guess, made by putting other elements into another crystal's structure, and relaxing or resizing it with learned potentials"}, "values": {"unscreened_plasma_energy_of_free_electrons_eV": null, "polarisation_of_plasmon_and_onset": "none, as they are those of the mean ε", "lowest_plasmon_eV": null, "interband_onset_eV": null, "reflectance_percent": {"450 nm": 50, "550 nm": 49, "633 nm": 42, "650 nm": 41}, "permittivity_at_633_nm": {"ε1": 15, "ε2": 12}, "interband_ε2": {"0.5 eV": 3.7, "0.75 eV": 3.7, "1 eV": 6.7, "1.25 eV": 7.4, "1.5 eV": 9.9, "2 eV": 13, "3 eV": 12, "5 eV": 5.6}, "colour_CIELAB": {"L*": 75, "a*": -6, "b*": -2, "C*": 7}, "sunlight_absorbed_by_an_opaque_piece_percent": 57, "daylight_through_a_10_nm_film_percent": 22, "width_of_hyperbolic_range_eV": 0.0, "absorption_of_a_small_sphere_in_water_um2_per_um3": {"400 to 700 nm": 13, "700 to 1350 nm": 2.9}, "mean_interband_ε2_from_800_to_2500_nm": 6.2}, "ground_state": {"method": "r²SCAN", "program": "dft", "energy_above_hull_meV_per_atom": 0, "magnetic_order": "none"}, "notes_on_the_results": {"notes": ["In this method it is a semimetal, whose few free carriers depend on how the Fermi level is smeared. Their plasma energy comes out about 0.9 eV (1.0 across c and 0.8 along c), which is too rough to count as a value, and the plasmon gets none either.", "Up to 8 eV, the mean ε₂ of the transitions between bands has a local peak of 25 at 2.4 eV. It is already over 1 at 0.3 eV, the lowest energy that is looked at, so no onset is given.", "At 633 nm, depending on the polarisation, it reflects 42% across c and 44% along c, a contrast of 2 points.", "The absorption of a small sphere of it in water has no strong, clear peak between 0.5 and 5 eV, but rises to 73 μm² per μm³ by 5 eV. The sphere's plasmon needs ε₁ near −3.5 and a small ε₂.", "From 4.69 eV to 4.92 eV, ε₁ is negative for one polarisation and positive for another, and that is the widest of several such stretches. But to count as hyperbolic it has to be larger in size than ε₂ in both, and no such range is 0.05 eV wide. Within that stretch it comes nearest at 4.86 eV, where ε is −0.35 + 5.9i across c and 0.34 + 5.4i along c.", "The remaining notes are on the crystal's structure and ground state.", "The crystal's relaxation began in space group P4/ncc with 32 atoms in the primitive cell, and ended within 0.03 Å of the higher symmetry of space group I4/mcm."]}, "run_times": {"this_property": ["r²SCAN single point with independent-particle optics (16 atoms, 147 k-points, 231 bands, k·p interpolation between the k-points): 4.3 min on 4 vCPUs (Intel Xeon)."]}}